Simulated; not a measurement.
{"material": "amorphous Ti₀.₇Mg₀.₃O₁.₇ on Ge", "family": "amorphous insulators on silicon, germanium and other cubic channels", "design": {"channel": "Ge", "host": "Ti", "guest": "Mg", "share": 0.3, "nitrogen": 0}, "what": "one periodic stack of amorphous Ti₀.₇Mg₀.₃O₁.₇ and Ge(001), with two interfaces", "formula": "Mg15Ti35Ge88O101", "method": "A stack is periodic, with two abrupt interfaces on Ge(001), and has no native oxide, interlayer, hydrogen or fixed charge. The insulator has just enough extra anions to take the electrons of the faces' cut bonds. The insulator was melted and quenched between the faces by the learned potential PET-MAD, with every mass set to 25 u, under restraints that keep the channel whole, its back bonds free of anions, the anions apart and the film unpolarised. Then r²SCAN relaxed it for up to about eight steps at one k-point, with the channel's inner planes held, and lined up the two sides by the potentials at their atoms. The insulator's edges are medians over 6 cells of the glass alone, which PET-MAD quenched and r²SCAN relaxed. They are from PBE0 with 1/ε∞ of exact exchange, in one snapshot of PET-MAD's zero-point and 300 K vibrations. The channel's edges are HSE06's at r²SCAN's lattice, with the valence edge raised as spin–orbit coupling raises r²SCAN's. The code is our DFT code, but for the channel's lattice and spin–orbit shift and the glass's ε∞, which are VASP's.", "check_against_measurements": {"summary": "This method failed its check, against internal photoemission from one group on 12 channels and photoemission from seven groups on silicon. Between channels, a change in the insulator's conduction edge over the channel's valence edge was 0.68 eV off (root mean square), where 0.5 was allowed and predicting no change gives 0.70. A change of insulator was 0.69 eV off for electrons, against 0.64, and 0.87 for holes, against 0.92. Without silica, both were about twice as far off as predicting no change. Against internal photoemission, the conduction edges of insulators other than silica lay 0.5 eV too low on silicon, on average, and 0.5 eV too high on germanium. Barriers for holes were 0.7 eV too high on average, and Al₂O₃'s and HfO₂'s on silicon 0.9 to 2.3 eV too high. Nine of the alloy channels weren't compared, SiGe among them. The channel's gap, which the barrier for electrons subtracts, is unchecked, as are the density, the permittivity and the bonds.", "properties": {}}, "caveats": ["The potential feels no long-range field, and it sets where the ions near the interface end up, and so the interface's dipole. Melting eight pairs again in r²SCAN moved their mean barriers by up to 0.7 eV, and the standard errors leave that out.", "A stack has a gap if r²SCAN gives it over 0.3 eV at its one k-point. The others are averaged in, and the mean is unsound if they are the majority.", "By our own rule, a cell is partly crystallised if its cations' strongest Bragg peak is over half a perfect crystal's. Glassy ones have 0.15 to 0.4 of it, and some lie between.", "The hybrid's gaps of these glasses can miss those of real films by about 2 eV either way. Silica's is 9.9 eV against a measured 8.9 (Afanas'ev and Stesmans, 2000)."], "this_stack": {"electron_barrier_ev": 1.728, "hole_barrier_ev": 2.64, "r2scan_gap_at_one_k_point_ev": 0.754}, "mean_of_all_stacks": {"electron_barrier_ev": 1.511, "hole_barrier_ev": 2.858, "percent_with_a_gap": 100.0}, "partly_crystallised": false, "strongest_bragg_peak_of_the_cations": 0.225, "mean_atom_of_the_channel_faces": {"bonds_to_insulator_anions": 2.0, "bonds_to_insulator_cations": 0.062, "bonds_along_the_face": 0.0, "share_with_under_four_bonds": 0.0}, "largest_force_left_ev_angstrom": 0.375, "quench_ps": 14.4, "structure_from_learned_potential": {"lattice_angstrom": [[11.361, 0.0, 0.0], [0.0, 11.361, 0.0], [0.0, 0.0, 31.655]], "sites_fractional": [["Ge", 0.9569, 0.9758, 0.4587], ["Ge", 0.2741, 0.2679, 0.4463], ["Ge", 0.0184, 0.5079, 0.4445], ["Ge", 0.2261, 0.7271, 0.4466], ["Ge", 0.521, 0.0185, 0.4582], ["Ge", 0.739, 0.2255, 0.4539], ["Ge", 0.4821, 0.4787, 0.4522], ["Ge", 0.744, 0.7731, 0.4476], ["Ge", 0.1285, 0.3688, 0.4009], ["Ge", 0.3851, 0.1213, 0.4068], ["Ge", 0.1108, 0.8765, 0.4091], ["Ge", 0.3769, 0.6224, 0.4048], ["Ge", 0.6263, 0.3694, 0.4085], ["Ge", 0.873, 0.119, 0.4064], ["Ge", 0.6156, 0.8879, 0.4032], ["Ge", 0.8662, 0.6269, 0.4072], ["Ge", 0.997, 0.2447, 0.3601], ["Ge", 0.2479, 0.9988, 0.3633], ["Ge", 0.995, 0.7501, 0.3608], ["Ge", 0.2522, 0.5002, 0.3586], ["Ge", 0.5022, 0.2483, 0.3604], ["Ge", 0.7491, 0.001, 0.3589], ["Ge", 0.499, 0.7509, 0.3603], ["Ge", 0.7476, 0.4968, 0.3618], ["Ge", 0.125, 0.125, 0.314], ["Ge", 0.375, 0.375, 0.314], ["Ge", 0.125, 0.625, 0.314], ["Ge", 0.375, 0.875, 0.314], ["Ge", 0.625, 0.125, 0.314], ["Ge", 0.875, 0.375, 0.314], ["Ge", 0.625, 0.625, 0.314], ["Ge", 0.875, 0.875, 0.314], ["Ge", 0.0, 0.0, 0.2692], ["Ge", 0.25, 0.25, 0.2692], ["Ge", 0.0, 0.5, 0.2692], ["Ge", 0.25, 0.75, 0.2692], ["Ge", 0.5, 0.0, 0.2692], ["Ge", 0.75, 0.25, 0.2692], ["Ge", 0.5, 0.5, 0.2692], ["Ge", 0.75, 0.75, 0.2692], ["Ge", 0.125, 0.375, 0.2243], ["Ge", 0.375, 0.125, 0.2243], ["Ge", 0.125, 0.875, 0.2243], ["Ge", 0.375, 0.625, 0.2243], ["Ge", 0.625, 0.375, 0.2243], ["Ge", 0.875, 0.125, 0.2243], ["Ge", 0.625, 0.875, 0.2243], ["Ge", 0.875, 0.625, 0.2243], ["Ge", 0.0, 0.25, 0.1794], ["Ge", 0.25, 0.0, 0.1794], ["Ge", 0.0, 0.75, 0.1794], ["Ge", 0.25, 0.5, 0.1794], ["Ge", 0.5, 0.25, 0.1794], ["Ge", 0.75, 0.0, 0.1794], ["Ge", 0.5, 0.75, 0.1794], ["Ge", 0.75, 0.5, 0.1794], ["Ge", 0.125, 0.125, 0.1346], ["Ge", 0.375, 0.375, 0.1346], ["Ge", 0.125, 0.625, 0.1346], ["Ge", 0.375, 0.875, 0.1346], ["Ge", 0.625, 0.125, 0.1346], ["Ge", 0.875, 0.375, 0.1346], ["Ge", 0.625, 0.625, 0.1346], ["Ge", 0.875, 0.875, 0.1346], ["Ge", 0.0035, 0.9944, 0.0875], ["Ge", 0.2521, 0.2502, 0.089], ["Ge", 0.0003, 0.4979, 0.0893], ["Ge", 0.2482, 0.7556, 0.089], ["Ge", 0.4959, 0.0066, 0.0876], ["Ge", 0.7503, 0.2501, 0.0886], ["Ge", 0.5019, 0.4974, 0.0937], ["Ge", 0.7549, 0.7504, 0.0881], ["Ge", 0.1195, 0.3671, 0.045], ["Ge", 0.3808, 0.1423, 0.0399], ["Ge", 0.1337, 0.8768, 0.0381], ["Ge", 0.3803, 0.6235, 0.0522], ["Ge", 0.6195, 0.3793, 0.0471], ["Ge", 0.876, 0.1218, 0.0453], ["Ge", 0.622, 0.877, 0.0464], ["Ge", 0.8894, 0.6271, 0.0424], ["Ge", 0.0195, 0.2195, 0.9992], ["Ge", 0.2474, 0.0294, 0.9949], ["Ge", 0.0385, 0.7189, 0.9925], ["Ge", 0.2548, 0.4994, 0.01], ["Ge", 0.4786, 0.3028, 0.9934], ["Ge", 0.744, 0.0015, 0.0024], ["Ge", 0.5196, 0.7254, 0.0059], ["Ge", 0.7312, 0.5217, 0.0069], ["O", 0.1918, 0.0618, 0.5564], ["O", 0.3375, 0.9973, 0.9517], ["O", 0.6257, 0.7789, 0.804], ["O", 0.1767, 0.6234, 0.9824], ["O", 0.1837, 0.712, 0.6451], ["Ti", 0.856, 0.875, 0.9163], ["Ti", 0.7715, 0.5182, 0.6896], ["O", 0.7895, 0.0197, 0.9016], ["O", 0.906, 0.6045, 0.699], ["Mg", 0.0232, 0.4683, 0.7146], ["O", 0.0129, 0.4075, 0.5805], ["O", 0.0103, 0.231, 0.8708], ["O", 0.7651, 0.5999, 0.8284], ["Ti", 0.2898, 0.0511, 0.8028], ["O", 0.3627, 0.4158, 0.9788], ["O", 0.8052, 0.5016, 0.5486], ["Ti", 0.9706, 0.351, 0.9051], ["O", 0.4086, 0.3067, 0.6598], ["Ti", 0.5543, 0.2258, 0.839], ["O", 0.7131, 0.6431, 0.6539], ["O", 0.4347, 0.6965, 0.5546], ["O", 0.8755, 0.3699, 0.6973], ["O", 0.8403, 0.4308, 0.8831], ["O", 0.0725, 0.4161, 0.6548], ["O", 0.1366, 0.9642, 0.7909], ["O", 0.8382, 0.9054, 0.9743], ["O", 0.6517, 0.0865, 0.9689], ["Ti", 0.1239, 0.5657, 0.7946], ["Ti", 0.1331, 0.9656, 0.7332], ["Ti", 0.6671, 0.1137, 0.9107], ["Ti", 0.0866, 0.7331, 0.596], ["O", 0.3631, 0.3853, 0.4666], ["Mg", 0.1502, 0.5183, 0.5224], ["O", 0.4778, 0.8454, 0.8775], ["O", 0.1219, 0.6306, 0.85], ["Ti", 0.9355, 0.2089, 0.7105], ["Mg", 0.3004, 0.6861, 0.9428], ["O", 0.3894, 0.7623, 0.6514], ["O", 0.0593, 0.8246, 0.5477], ["O", 0.2207, 0.3798, 0.5483], ["O", 0.9768, 0.5843, 0.7731], ["O", 0.8921, 0.7984, 0.8007], ["O", 0.6439, 0.7306, 0.4873], ["O", 0.6938, 0.0221, 0.7887], ["O", 0.5507, 0.1236, 0.6357], ["Mg", 0.8789, 0.4764, 0.8185], ["O", 0.4971, 0.5894, 0.6272], ["O", 0.8172, 0.2544, 0.5026], ["O", 0.9706, 0.8826, 0.8764], ["Ti", 0.2549, 0.8911, 0.6392], ["O", 0.9877, 0.7466, 0.9414], ["O", 0.5407, 0.5119, 0.5024], ["O", 0.72, 0.5621, 0.745], ["Ti", 0.7964, 0.6013, 0.5997], ["O", 0.2711, 0.3397, 0.8816], ["O", 0.8516, 0.8645, 0.472], ["O", 0.3622, 0.5459, 0.7023], ["Ti", 0.5738, 0.6504, 0.5301], ["O", 0.7392, 0.7795, 0.8925], ["Ti", 0.0608, 0.9773, 0.5601], ["O", 0.7596, 0.4371, 0.9617], ["O", 0.0452, 0.262, 0.7449], ["O", 0.0929, 0.9163, 0.6235], ["Ti", 0.7158, 0.9771, 0.7258], ["Mg", 0.3668, 0.8566, 0.533], ["O", 0.0829, 0.4583, 0.9168], ["O", 0.8062, 0.458, 0.6307], ["Mg", 0.2215, 0.2692, 0.7443], ["O", 0.316, 0.5565, 0.9057], ["Ti", 0.9112, 0.7339, 0.7421], ["Ti", 0.6044, 0.6643, 0.7602], ["O", 0.2217, 0.2501, 0.6116], ["O", 0.1938, 0.2249, 0.8072], ["Ti", 0.3374, 0.6612, 0.6056], ["Ti", 0.2567, 0.2141, 0.5501], ["Mg", 0.5438, 0.9326, 0.8234], ["O", 0.5375, 0.307, 0.942], ["O", 0.9461, 0.2761, 0.9554], ["O", 0.283, 0.8307, 0.5868], ["O", 0.6769, 0.674, 0.5723], ["O", 0.4561, 0.7452, 0.956], ["Ti", 0.4523, 0.4622, 0.664], ["Ti", 0.3353, 0.5094, 0.759], ["Ti", 0.6571, 0.0097, 0.6267], ["Ti", 0.9337, 0.351, 0.6326], ["O", 0.4058, 0.9595, 0.784], ["O", 0.6861, 0.2568, 0.8828], ["Mg", 0.9543, 0.0162, 0.6492], ["Ti", 0.562, 0.7263, 0.6541], ["O", 0.173, 0.449, 0.7472], ["Ti", 0.3995, 0.1741, 0.6271], ["Mg", 0.9812, 0.9452, 0.819], ["O", 0.5888, 0.5308, 0.9041], ["Mg", 0.5689, 0.7129, 0.9072], ["O", 0.9633, 0.0411, 0.5108], ["O", 0.3818, 0.3505, 0.7619], ["O", 0.2805, 0.0058, 0.8585], ["O", 0.4806, 0.3589, 0.8528], ["O", 0.253, 0.8801, 0.7039], ["Ti", 0.3221, 0.3177, 0.8284], ["Ti", 0.0207, 0.2593, 0.8141], ["Ti", 0.7832, 0.1623, 0.7891], ["O", 0.0511, 0.421, 0.8274], ["Ti", 0.1814, 0.4036, 0.6065], ["O", 0.5959, 0.862, 0.6268], ["Ti", 0.1964, 0.4933, 0.8771], ["O", 0.8535, 0.2623, 0.5801], ["O", 0.1344, 0.6023, 0.4662], ["O", 0.4038, 0.19, 0.5688], ["O", 0.5706, 0.9802, 0.7114], ["Ti", 0.6925, 0.416, 0.9103], ["O", 0.6355, 0.2646, 0.7915], ["O", 0.7785, 0.0021, 0.6651], ["O", 0.9548, 0.1989, 0.6526], ["O", 0.9335, 0.0449, 0.5881], ["O", 0.8643, 0.312, 0.7978], ["O", 0.0338, 0.8182, 0.7299], ["O", 0.178, 0.6172, 0.572], ["O", 0.2373, 0.6525, 0.7641], ["O", 0.5922, 0.4408, 0.6929], ["Ti", 0.8348, 0.1224, 0.5514], ["Mg", 0.3956, 0.989, 0.7188], ["Ti", 0.3463, 0.9174, 0.8992], ["O", 0.709, 0.0522, 0.5723], ["O", 0.9269, 0.1045, 0.8065], ["O", 0.9996, 0.4424, 0.4954], ["O", 0.6407, 0.6382, 0.9874], ["O", 0.9364, 0.676, 0.6026], ["O", 0.0155, 0.0487, 0.7078], ["Mg", 0.4286, 0.4235, 0.9109], ["O", 0.471, 0.9601, 0.5038], ["O", 0.7778, 0.8248, 0.7287], ["Mg", 0.5643, 0.3918, 0.7546], ["O", 0.2247, 0.2001, 0.4919], ["O", 0.2752, 0.4803, 0.8192], ["Mg", 0.0845, 0.7596, 0.8887], ["O", 0.4962, 0.5539, 0.7752], ["O", 0.5623, 0.073, 0.8697], ["Ti", 0.8949, 0.3829, 0.5381], ["O", 0.4096, 0.1731, 0.8178], ["O", 0.7958, 0.1424, 0.7318], ["O", 0.5467, 0.7257, 0.7121], ["O", 0.2349, 0.8083, 0.9097], ["Mg", 0.2688, 0.7041, 0.7021], ["O", 0.3064, 0.4982, 0.6224], ["O", 0.1284, 0.1226, 0.9782], ["O", 0.3329, 0.0329, 0.6486], ["O", 0.2745, 0.7876, 0.4914], ["O", 0.2566, 0.0914, 0.7391], ["Ti", 0.7663, 0.7479, 0.8329], ["O", 0.6392, 0.1175, 0.4733]]}, "structure_after_r2scan": {"lattice_angstrom": [[11.361, 0.0, 0.0], [0.0, 11.361, 0.0], [0.0, 0.0, 31.655]], "sites_fractional": [["Ge", 0.9558, 0.9764, 0.4557], ["Ge", 0.2699, 0.2822, 0.4443], ["Ge", 0.0087, 0.5054, 0.4411], ["Ge", 0.2267, 0.7161, 0.4447], ["Ge", 0.508, 0.0169, 0.4516], ["Ge", 0.7279, 0.2181, 0.4529], ["Ge", 0.4806, 0.485, 0.4495], ["Ge", 0.7434, 0.7742, 0.4452], ["Ge", 0.1227, 0.3724, 0.3988], ["Ge", 0.3791, 0.1329, 0.4051], ["Ge", 0.1157, 0.8778, 0.4114], ["Ge", 0.378, 0.6249, 0.4014], ["Ge", 0.6227, 0.3688, 0.4085], ["Ge", 0.8686, 0.1201, 0.4057], ["Ge", 0.6145, 0.8876, 0.4013], ["Ge", 0.8624, 0.6274, 0.4058], ["Ge", 0.9952, 0.2434, 0.3588], ["Ge", 0.2479, 0.0009, 0.3626], ["Ge", 0.9973, 0.7509, 0.3614], ["Ge", 0.2517, 0.4996, 0.3571], ["Ge", 0.5027, 0.2499, 0.3587], ["Ge", 0.7489, 0.0006, 0.3576], ["Ge", 0.5004, 0.7519, 0.3578], ["Ge", 0.7458, 0.4959, 0.3608], ["Ge", 0.125, 0.125, 0.314], ["Ge", 0.375, 0.375, 0.314], ["Ge", 0.125, 0.625, 0.314], ["Ge", 0.375, 0.875, 0.314], ["Ge", 0.625, 0.125, 0.314], ["Ge", 0.875, 0.375, 0.314], ["Ge", 0.625, 0.625, 0.314], ["Ge", 0.875, 0.875, 0.314], ["Ge", 0.0, 0.0, 0.2692], ["Ge", 0.25, 0.25, 0.2692], ["Ge", 0.0, 0.5, 0.2692], ["Ge", 0.25, 0.75, 0.2692], ["Ge", 0.5, 0.0, 0.2692], ["Ge", 0.75, 0.25, 0.2692], ["Ge", 0.5, 0.5, 0.2692], ["Ge", 0.75, 0.75, 0.2692], ["Ge", 0.125, 0.375, 0.2243], ["Ge", 0.375, 0.125, 0.2243], ["Ge", 0.125, 0.875, 0.2243], ["Ge", 0.375, 0.625, 0.2243], ["Ge", 0.625, 0.375, 0.2243], ["Ge", 0.875, 0.125, 0.2243], ["Ge", 0.625, 0.875, 0.2243], ["Ge", 0.875, 0.625, 0.2243], ["Ge", 0.0, 0.25, 0.1794], ["Ge", 0.25, 0.0, 0.1794], ["Ge", 0.0, 0.75, 0.1794], ["Ge", 0.25, 0.5, 0.1794], ["Ge", 0.5, 0.25, 0.1794], ["Ge", 0.75, 0.0, 0.1794], ["Ge", 0.5, 0.75, 0.1794], ["Ge", 0.75, 0.5, 0.1794], ["Ge", 0.125, 0.125, 0.1346], ["Ge", 0.375, 0.375, 0.1346], ["Ge", 0.125, 0.625, 0.1346], ["Ge", 0.375, 0.875, 0.1346], ["Ge", 0.625, 0.125, 0.1346], ["Ge", 0.875, 0.375, 0.1346], ["Ge", 0.625, 0.625, 0.1346], ["Ge", 0.875, 0.875, 0.1346], ["Ge", 0.0016, 0.9949, 0.0871], ["Ge", 0.2518, 0.25, 0.0888], ["Ge", 0.9982, 0.4989, 0.0894], ["Ge", 0.2471, 0.7566, 0.0894], ["Ge", 0.4949, 0.0077, 0.0878], ["Ge", 0.7504, 0.2489, 0.0885], ["Ge", 0.5008, 0.499, 0.0937], ["Ge", 0.7533, 0.7513, 0.088], ["Ge", 0.1152, 0.3656, 0.0452], ["Ge", 0.3807, 0.1431, 0.0384], ["Ge", 0.1336, 0.8776, 0.0375], ["Ge", 0.3775, 0.6246, 0.0518], ["Ge", 0.6209, 0.3817, 0.0473], ["Ge", 0.872, 0.1191, 0.0432], ["Ge", 0.6166, 0.875, 0.0458], ["Ge", 0.8873, 0.6279, 0.0416], ["Ge", 0.0185, 0.2178, 0.9986], ["Ge", 0.2459, 0.0292, 0.9941], ["Ge", 0.0381, 0.7195, 0.9927], ["Ge", 0.2493, 0.4995, 0.0114], ["Ge", 0.4759, 0.3129, 0.9944], ["Ge", 0.7409, 0.9928, 0.001], ["Ge", 0.5158, 0.7227, 0.0044], ["Ge", 0.7304, 0.5228, 0.0061], ["O", 0.1861, 0.0747, 0.555], ["O", 0.3274, 0.9897, 0.9494], ["O", 0.642, 0.7637, 0.806], ["O", 0.1718, 0.6216, 0.982], ["O", 0.1977, 0.7106, 0.6418], ["Ti", 0.8537, 0.8569, 0.9174], ["Ti", 0.7785, 0.5133, 0.6877], ["O", 0.8196, 0.0122, 0.9013], ["O", 0.9129, 0.6037, 0.6936], ["Mg", 0.0343, 0.4743, 0.7086], ["O", 0.0159, 0.3998, 0.5751], ["O", 0.0118, 0.2326, 0.8683], ["O", 0.8142, 0.6079, 0.8349], ["Ti", 0.2926, 0.0412, 0.8], ["O", 0.3561, 0.4176, 0.9794], ["O", 0.8041, 0.4981, 0.5471], ["Ti", 0.9645, 0.3466, 0.9036], ["O", 0.4195, 0.306, 0.6573], ["Ti", 0.5586, 0.2097, 0.8384], ["O", 0.7213, 0.6377, 0.6515], ["O", 0.4506, 0.6888, 0.5548], ["O", 0.8865, 0.3702, 0.6968], ["O", 0.8301, 0.412, 0.8807], ["O", 0.077, 0.4271, 0.6486], ["O", 0.14, 0.9555, 0.7868], ["O", 0.8298, 0.8884, 0.9748], ["O", 0.653, 0.0681, 0.9626], ["Ti", 0.1297, 0.5572, 0.7898], ["Ti", 0.1384, 0.9586, 0.7289], ["Ti", 0.6846, 0.0903, 0.9061], ["Ti", 0.0989, 0.7315, 0.5921], ["O", 0.3457, 0.4124, 0.4641], ["Mg", 0.2183, 0.5464, 0.513], ["O", 0.4662, 0.8348, 0.8758], ["O", 0.1272, 0.6222, 0.845], ["Ti", 0.9434, 0.2121, 0.7079], ["Mg", 0.2955, 0.6791, 0.9413], ["O", 0.403, 0.7625, 0.6499], ["O", 0.0806, 0.8235, 0.5433], ["O", 0.2291, 0.3916, 0.5425], ["O", 0.9885, 0.5819, 0.7663], ["O", 0.8951, 0.8003, 0.7902], ["O", 0.6437, 0.7328, 0.4857], ["O", 0.7094, 0.0091, 0.781], ["O", 0.5524, 0.1216, 0.6305], ["Mg", 0.8864, 0.4702, 0.8116], ["O", 0.5102, 0.5882, 0.6272], ["O", 0.8063, 0.2443, 0.5015], ["O", 0.9433, 0.8375, 0.8666], ["Ti", 0.2633, 0.891, 0.6354], ["O", 0.9868, 0.7464, 0.9408], ["O", 0.5472, 0.5104, 0.4993], ["O", 0.741, 0.5691, 0.7458], ["Ti", 0.8073, 0.5995, 0.5974], ["O", 0.271, 0.3337, 0.8796], ["O", 0.852, 0.865, 0.469], ["O", 0.3755, 0.5428, 0.7008], ["Ti", 0.5882, 0.6447, 0.5289], ["O", 0.7292, 0.781, 0.8942], ["Ti", 0.0656, 0.9774, 0.5571], ["O", 0.76, 0.4406, 0.9602], ["O", 0.0559, 0.2529, 0.7434], ["O", 0.1011, 0.9126, 0.6196], ["Ti", 0.7241, 0.9773, 0.7199], ["Mg", 0.3684, 0.8296, 0.5272], ["O", 0.0743, 0.4613, 0.9107], ["O", 0.8162, 0.4552, 0.6291], ["Mg", 0.2305, 0.2621, 0.7423], ["O", 0.3132, 0.5515, 0.9033], ["Ti", 0.9176, 0.7341, 0.7345], ["Ti", 0.6148, 0.6553, 0.7609], ["O", 0.2275, 0.2656, 0.6068], ["O", 0.2, 0.2163, 0.8055], ["Ti", 0.3518, 0.6597, 0.6055], ["Ti", 0.2588, 0.2238, 0.5471], ["Mg", 0.5411, 0.908, 0.8233], ["O", 0.5365, 0.3205, 0.9435], ["O", 0.9447, 0.2736, 0.9546], ["O", 0.2946, 0.8265, 0.5835], ["O", 0.6923, 0.6785, 0.5701], ["O", 0.4517, 0.7385, 0.9543], ["Ti", 0.4645, 0.4602, 0.6626], ["Ti", 0.3444, 0.504, 0.7574], ["Ti", 0.6618, 0.0087, 0.6233], ["Ti", 0.9445, 0.3495, 0.6274], ["O", 0.4103, 0.9469, 0.7827], ["O", 0.6803, 0.2411, 0.8853], ["Mg", 0.9625, 0.018, 0.646], ["Ti", 0.5746, 0.726, 0.6549], ["O", 0.183, 0.4436, 0.7424], ["Ti", 0.4039, 0.1763, 0.6224], ["Mg", 0.9856, 0.9348, 0.8148], ["O", 0.588, 0.5259, 0.9007], ["Mg", 0.5647, 0.7067, 0.9046], ["O", 0.9669, 0.0389, 0.5079], ["O", 0.3879, 0.3407, 0.7603], ["O", 0.2739, 0.995, 0.856], ["O", 0.4846, 0.3447, 0.8525], ["O", 0.2649, 0.8792, 0.6995], ["Ti", 0.3277, 0.3084, 0.827], ["Ti", 0.025, 0.2516, 0.8107], ["Ti", 0.7898, 0.1515, 0.7854], ["O", 0.0563, 0.4153, 0.8203], ["Ti", 0.1869, 0.4198, 0.5996], ["O", 0.6093, 0.8577, 0.6252], ["Ti", 0.1966, 0.4859, 0.8735], ["O", 0.8576, 0.2561, 0.5778], ["O", 0.1249, 0.5972, 0.4613], ["O", 0.4066, 0.1931, 0.5642], ["O", 0.5769, 0.9801, 0.7056], ["Ti", 0.6855, 0.4075, 0.9111], ["O", 0.6396, 0.2492, 0.791], ["O", 0.7853, 0.0115, 0.6599], ["O", 0.9692, 0.2007, 0.6503], ["O", 0.9362, 0.037, 0.5852], ["O", 0.8696, 0.3041, 0.7934], ["O", 0.0476, 0.8117, 0.7224], ["O", 0.1889, 0.6096, 0.5706], ["O", 0.2504, 0.6458, 0.7613], ["O", 0.6058, 0.4389, 0.6934], ["Ti", 0.8369, 0.1187, 0.5488], ["Mg", 0.406, 0.9809, 0.7187], ["Ti", 0.3342, 0.9068, 0.8973], ["O", 0.7102, 0.0474, 0.5684], ["O", 0.9328, 0.0966, 0.8051], ["O", 0.9764, 0.4261, 0.4872], ["O", 0.6374, 0.6364, 0.9864], ["O", 0.9485, 0.674, 0.5989], ["O", 0.0237, 0.0449, 0.7044], ["Mg", 0.4266, 0.4202, 0.908], ["O", 0.4385, 0.944, 0.4914], ["O", 0.7922, 0.8289, 0.7178], ["Mg", 0.5645, 0.3738, 0.7529], ["O", 0.2298, 0.2046, 0.489], ["O", 0.2826, 0.4708, 0.8168], ["Mg", 0.0753, 0.7385, 0.8858], ["O", 0.5091, 0.5391, 0.7736], ["O", 0.5856, 0.0499, 0.8624], ["Ti", 0.8937, 0.3792, 0.5343], ["O", 0.413, 0.1598, 0.8178], ["O", 0.8036, 0.1416, 0.7277], ["O", 0.559, 0.723, 0.7133], ["O", 0.2228, 0.7976, 0.9075], ["Mg", 0.2776, 0.7022, 0.6997], ["O", 0.3197, 0.4983, 0.6205], ["O", 0.1272, 0.1222, 0.9772], ["O", 0.3312, 0.0376, 0.6418], ["O", 0.2937, 0.7063, 0.4938], ["O", 0.2675, 0.0846, 0.7378], ["Ti", 0.795, 0.7534, 0.8337], ["O", 0.6244, 0.1116, 0.4708]]}, "definitions": "The barrier for holes is the channel's valence edge less the insulator's, and that for electrons is the insulator's conduction edge less the channel's. By our own rule, the glass's valence edge passes over one filled level for every 20 anions, which in oxides usually puts it 0.2 to 0.7 eV under the highest, and with nitrogen can put it further. Its conduction edge passes over up to as many empty levels that are spread over fewer than ten atoms.", "run_times": ["r²SCAN and HSE06 on the channel's crystal in our DFT code (8 atoms): 44 s on 16 vCPUs (Intel Xeon).", "melt, quench and vibrations of the glass with PET-MAD, 6 runs (108 atoms): 1,388 to 2,891 s each on 4 vCPUs (AMD EPYC, Intel Xeon).", "r²SCAN relaxation of the glass in our DFT code, 6 runs (108 atoms): 123 to 564 s each on 16 vCPUs (AMD EPYC).", "levels of the glass in our DFT code, once with HSE06 and twice with dielectric-dependent PBE0, 6 runs (108 atoms): 455 to 733 s each on 16 vCPUs (AMD EPYC, Intel Xeon).", "melt and quench of the insulator on the channel with PET-MAD, 10 runs (239 atoms): 618 to 2,309 s each on 16 vCPUs (AMD EPYC, Intel Xeon).", "r²SCAN relaxation of the stack in our DFT code, 10 runs (239 atoms): 233 to 560 s each on 16 vCPUs (AMD EPYC, Intel Xeon)."]}